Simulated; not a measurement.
{"formula": "ZnO", "space_group": "R3m", "property": "relaxed structure and formation energy", "method": {"name": "r²SCAN", "program": "dft", "known_error": "On oxides and halides in our tests, it missed measured formation enthalpies by 0.07 eV per atom and volumes by 1% on average. Its competing phases and elements may have used one too. Put on one zero, their energies agreed within 0.13 meV per atom in nine of ten, but about one magnetic run in fifty ended in another state."}, "notes": ["A learned potential took the relaxation's first steps, and DFT finished it. No distortion of lower symmetry was looked for, except any that an order of spins or orbitals brings, so the crystal may be unstable against one.", "The hull is built from a list of measured and predicted phases of these elements, in the same method. Most of those were relaxed by a learned potential and then loosely by DFT, which in a few left the potential's cell as it was.", "A label such as Zn1 counts that element's sites, in the structure's order.", "The formation energy is relative to hcp Zn and O₂ molecules.", "The gap of an oxide of Zn, Cd, In or tetravalent Sn in r²SCAN is often half the real one."], "structure": {"cell": {"a": 3.226, "c": 31.421}, "sites": [["Zn", "3a", 0, 0, 0], ["Zn", "3a", 0, 0, 0.1666], ["Zn", "3a", 0, 0, 0.4167], ["Zn", "3a", 0, 0, 0.5832], ["O", "3a", 0, 0, 0.0629], ["O", "3a", 0, 0, 0.2294], ["O", "3a", 0, 0, 0.4795], ["O", "3a", 0, 0, 0.6461]], "relaxed_in": "r²SCAN", "before_relaxation": {"source": "a calculated one from the Open Quantum Materials Database", "space_group": "R3m", "cell": {"a": 3.25, "c": 31.713}, "sites": [["Zn", "3a", 0, 0, 0], ["Zn", "3a", 0, 0, 0.1666], ["Zn", "3a", 0, 0, 0.4167], ["Zn", "3a", 0, 0, 0.5832], ["O", "3a", 0, 0, 0.0629], ["O", "3a", 0, 0, 0.2294], ["O", "3a", 0, 0, 0.4794], ["O", "3a", 0, 0, 0.6461]]}}, "values": {"formation_energy_eV_per_atom": -1.632, "energy_above_hull_meV_per_atom": 0, "cohesive_energy_eV_per_atom": 3.79, "band_gap_eV": 1.18, "gap_is_direct": true, "least_direct_gap_eV": 1.18, "density_g_per_cm3": 5.73, "volume_Å3_per_atom": 11.8, "magnetic_order": "none", "dimensions_of_bonding": 3, "is_polar": true, "nearest_neighbours_Å": {"Zn–O": 1.97}, "neighbours": {"Zn1, Zn2, Zn3 and Zn4": "4 O at 1.97 to 1.98 Å [ZnO₄ tetrahedron]", "O1, O2, O3 and O4": "4 Zn at 1.97 to 1.98 Å"}, "shortest_distances_of_other_pairs_Å": {"Zn–Zn": 3.21}, "lowest_mixture_of_other_formulas": [{"formula": "ZnO2", "space_group": "Pa-3", "share_of_atoms": 0.75, "formation_energy_eV_per_atom": -0.887, "structure_is_from": "the Materials Project"}, {"formula": "Zn", "share_of_atoms": 0.25}], "energy_above_that_mixture_meV_per_atom": -966}, "measured": ["Measured on ZnO (phase not stated): band gap 3.2 eV (near room temperature).", "Measured on ZnO (P63mc): band gap 3.37 eV (powder, 10 K, photoluminescence).", "Measured on ZnO (P63mc): band gap 3.2 eV (bulk).", "Measured on ZnO (phase not stated): band gap 3.4 eV (bulk, experimental value).", "Measured on ZnO (hexagonal, P63mc): band gap 3.35 eV.", "Measured on ZnO (P63mc): cohesive energy 173.8 kcal/mol.", "Measured on ZnO (P63mc): cohesive energy 174 kcal/mol, or 3.77 eV per atom (four-coordinate structure).", "Measured on ZnO (P63mc): cohesive energy 174 kcal/mol.", "Measured on ZnO (hexagonal, P63mc): density 5.66 g/cm³.", "Measured on ZnO (P63mc): density 5.606 g/cm³ (bulk).", "Measured on ZnO (phase not stated): density 5.68 g/cm³ (single crystal, hexagonal, class 6mm).", "Measured on ZnO (P63mc): formation enthalpy -350.46 kJ/mol (single crystal, 298.15 K, calorimetry).", "Measured on ZnO (P63mc): formation enthalpy -83.17 kcal/mol (powder, 298 K, inactive, BET 0.5 m2/g).", "Measured on ZnO (P63mc): volume 11.90 Å³/atom (293 K, diffraction).", "Measured on ZnO (P63mc): volume 11.90 Å³/atom (298 K, diffraction)."], "notes_on_the_results": {"notes": ["Through its 4 O, each Zn shares corners with 12 Zn (Zn–O–Zn 109 to 110°).", "Another structure of this formula, a measured one (COD 2300450) in space group P6_3mc, lies 5 meV per atom below the crystal, which counts as a tie, and has nearly the same volume.", "No moments survive from a start with parallel spins.", "The band gap is direct, at Γ."]}, "run_times": {"relaxation_and_ground_state": ["The learned potential PET-MAD, first guess at the structure, which DFT may not use (8 atoms): 8 s on 4 vCPUs (AMD EPYC).", "r²SCAN single point, 2 runs (8 atoms): 9 s (98 k-points, spin-polarised) and 12 s (432 k-points) on 4 vCPUs (AMD EPYC).", "r²SCAN relaxation (8 atoms, 98 k-points, 4 steps): 9 s on 4 vCPUs (AMD EPYC).", "r²SCAN single point with band energies, 2 runs (8 atoms, 98 k-points): 6 s (bands at 3 k-points) and 11 s (bands at 88 k-points) on 4 vCPUs (AMD EPYC).", "Together these used 3.7 vCPU-minutes."]}}